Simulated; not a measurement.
{"formula": "CsLiSnO3", "space_group": "P2_1/m", "property": "spin–orbit splittings at the band edges", "method": {"name": "r²SCAN with spin–orbit coupling", "program": "dft", "known_error": "In our tests on 11 semiconductors with no atom heavier than tellurium, r²SCAN's split-off energies were typically 5% under the measured ones (in Carrier and Wei, arXiv:cond-mat/0403409), while its gaps are usually too narrow, and its spin splittings have had only one test against measurement (Sakano et al., arXiv:1205.3005)."}, "notes": ["The bands, and so the gap, were made self-consistent with spin–orbit coupling, with no atom moved.", "The crystal has an inversion, which with time reversal keeps every level twofold, so no band's spins are split.", "Coordinates of k are in the reciprocal axes of the conventional cell.", "The remaining notes are on the crystal's structure and ground state.", "The gap in r²SCAN is typically 20 to 30% too narrow, by our tests."], "values": {"r²SCAN_gap_without_the_coupling_eV": 3.13, "r²SCAN_gap_with_the_coupling_eV": 3.14, "valence_top_at": "near k = (0, 0.21, 0)", "conduction_bottom_at": "Γ", "valence_spin_splitting_meV": 0, "valence_spin_splitting_coefficient_α_eV_Å": 0, "conduction_spin_splitting_meV": 0, "conduction_spin_splitting_coefficient_α_eV_Å": 0}, "structure": {"cell": {"a": 7.675, "b": 3.35, "c": 8.054, "beta": 114}, "sites": [["Cs", "2e", 0.2321, 0.25, 0.2722], ["Li", "2e", 0.0744, 0.25, 0.5968], ["Sn", "2e", 0.6804, 0.25, 0.1474], ["O", "2e", 0.1557, 0.25, 0.8629], ["O", "2e", 0.513, 0.25, 0.8685], ["O", "2e", 0.8158, 0.25, 0.4184]], "relaxed_in": "r²SCAN", "starting_structure": "a calculated one from the Alexandria database"}, "ground_state": {"method": "r²SCAN", "program": "dft", "energy_above_hull_meV_per_atom": 48, "magnetic_order": "none"}, "notes_on_the_results": {"notes": ["Without the coupling, neither edge is a threefold level that lies clear of the other bands, so no split-off energy is given."]}, "run_times": {"this_property": ["r²SCAN+SOC single point with band energies (12 atoms, 63 k-points, with a search for the band edges over many further k-points): 16 s on 16 vCPUs (Intel Xeon)."]}}